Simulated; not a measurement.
{"formula": "CaGd2Cu2Al7", "space_group": "R-3m", "property": "relaxed structure and formation energy", "method": {"name": "r²SCAN", "program": "dft", "known_error": "On alloys and other crystals with few anions or none in our tests, it missed measured formation enthalpies by 0.05 eV per atom and volumes by 1.5% on average. Its competing phases and elements may have used any of our builds. Put on one zero, their energies agreed within 0.13 meV per atom in nine of ten, but about one magnetic run in fifty ended in another state."}, "notes": ["A learned potential took the relaxation's first steps, and DFT finished it. No distortion of lower symmetry was looked for, except any that an order of spins or orbitals brings, so the crystal may be unstable against one.", "The hull is built from a list of measured and predicted phases of these elements, in the same method. Most of those were relaxed by a learned potential and then loosely by DFT, which in a few left the potential's cell as it was.", "In our tests the cohesive energies of 22 transition metals missed by 0.4 eV per atom on average, and a compound carries its elements' errors in proportion.", "The states at the Fermi level are averaged over about 0.1 eV.", "A label such as Al1 counts that element's sites, in the structure's order.", "Our list of phases has no other structure of this formula, so none was compared.", "r²SCAN can choose the wrong magnetic order in a metal."], "structure": {"cell": {"a": 5.522, "c": 25.499}, "sites": [["Ca", "3a", 0, 0, 0], ["Gd", "6c", 0, 0, 0.143], ["Cu", "6c", 0, 0, 0.3352], ["Al", "3b", 0, 0, 0.5], ["Al", "18h", 0.1639, 0.8361, 0.2554]], "relaxed_in": "r²SCAN", "before_relaxation": {"source": "a calculated one from the Open Quantum Materials Database", "space_group": "R-3m", "cell": {"a": 5.551, "c": 25.56}, "sites": [["Ca", "3a", 0, 0, 0], ["Gd", "6c", 0, 0, 0.1423], ["Cu", "6c", 0, 0, 0.3353], ["Al", "3b", 0, 0, 0.5], ["Al", "18h", 0.1634, 0.8366, 0.2546]]}}, "values": {"formation_energy_eV_per_atom": -0.469, "energy_above_hull_meV_per_atom": 2, "cohesive_energy_eV_per_atom": 4.06, "band_gap_eV": 0.0, "states_at_fermi_level_per_eV_per_atom": 0.34, "unenhanced_sommerfeld_coefficient_mJ_per_K2_per_mol_of_atoms": 0.8, "density_g_per_cm3": 4.96, "volume_Å3_per_atom": 18.71, "magnetic_order": "antiferromagnetic", "kind_of_order_is_decided_in_this_method": true, "net_moment_μB_per_formula_unit": 0.0, "dimensions_of_bonding": 3, "is_polar": false, "nearest_neighbours_Å": {"Cu–Al": 2.53, "Al–Al": 2.72, "Ca–Cu": 3.19, "Gd–Al": 3.22}, "neighbours": {"Ca": "6 Cu at 3.19 Å, 12 Al at 3.40 Å and 2 Gd at 3.65 Å", "Gd": "12 Al (6 at 3.22, 3 at 3.24 and 3 at 3.27 Å), 3 Gd at 3.41 Å and 1 Ca at 3.65 Å", "Cu": "6 Al (3 at 2.53 and 3 at 2.57 Å), 3 Ca at 3.19 Å and 3 Cu at 3.19 Å", "Al1": "6 Al at 2.78 Å and 6 Gd at 3.24 Å [icosahedron]", "Al2": "2 Cu at 2.53 and 2.57 Å, 5 Al (2 at 2.72, 1 at 2.78 and 2 at 2.81 Å), 3 Gd (2 at 3.22 and 1 at 3.27 Å) and 2 Ca at 3.40 Å [icosahedron]"}, "lowest_mixture_of_other_formulas": [{"formula": "Gd3Cu2Al7", "space_group": "R-3m", "share_of_atoms": 0.5, "formation_energy_eV_per_atom": -0.525, "structure_is_by_analogy": true}, {"formula": "CaAl2", "space_group": "Fd-3m", "share_of_atoms": 0.25, "formation_energy_eV_per_atom": -0.363, "structure_is_from": "the Materials Project"}, {"formula": "GdCu2Al3", "space_group": "P6/mmm", "share_of_atoms": 0.25, "formation_energy_eV_per_atom": -0.47, "structure_is_by_analogy": true}], "energy_above_that_mixture_meV_per_atom": 2}, "notes_on_the_results": {"notes": ["The formation energy is relative to fcc Ca, ferromagnetic hcp Gd, fcc Cu and fcc Al."]}, "run_times": {"relaxation_and_ground_state": ["The learned potential PET-OMat, first guess at the structure, which DFT may not use (12 atoms): 8 s on 4 vCPUs (Intel Xeon).", "r²SCAN single point, 4 runs (12 atoms, spin-polarised): from 6 s (49 k-points) to 10 s (196 k-points, light settings) on 4 vCPUs (AMD EPYC), summing to 32 s.", "r²SCAN single point, 12 runs (spin-polarised): from 6 s (24 atoms, 98 k-points, light settings) to 81 s (48 atoms, 128 k-points) on 16 vCPUs, summing to 4.9 min.", "r²SCAN relaxation (12 atoms, 196 k-points, spin-polarised, 5 steps): 45 s on 16 vCPUs (Intel Xeon).", "r²SCAN single point with band energies (24 atoms, 256 k-points, bands at 88 k-points, spin-polarised): 71 s on 16 vCPUs (Intel Xeon).", "Together these used 1.9 vCPU-hours."]}}